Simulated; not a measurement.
{"formula": "NaTi2SbO6", "space_group": "P4mm", "property": "refractive index and optical absorption", "method": {"name": "r²SCAN by independent particles, moved to HSE06's gap, without excitons, local fields, phonons or spin–orbit coupling", "program": "dft", "known_error": "In our tests on 54 crystals with direct gaps over 1.2 eV, it missed the refractive index measured below the gap by 3% on average, while Abbe numbers were about a quarter too high, and absorption near the edge was often only half the measured."}, "notes": ["If p, d or f levels of Sb form a band edge, spin–orbit coupling mixes them, which can brighten a weak or forbidden transition, though not one that parity forbids, and can shrink the spread between polarisations.", "The onsets share the error of HSE06's gap. In our tests on 25 oxides of early transition metals to which it gave 2 to 4 eV, HSE06 missed the measured gap, mostly an edge of absorption, by 0.4 eV on average, and was usually too wide.", "The remaining notes are on the crystal's structure and ground state.", "The gap in r²SCAN is typically 20 to 30% too narrow, by our tests."], "values": {"refractive_index_at_long_wavelengths": 2.11, "electronic_permittivity": 4.45, "refractive_index_at_589_nm": 2.17, "refractive_index_at_589_nm_by_polarisation": {"across c": 2.15, "along c": 2.22}, "birefringence_at_long_wavelengths": 0.07, "birefringence_at_589_nm": 0.071, "abbe_number": 24, "onset_of_direct_absorption_at_1_per_μm_eV": 4.32, "onset_above_band_gap_eV": 1.16, "onset_of_direct_absorption_at_10_per_μm_eV": 4.63, "direct_absorption_at_589_nm_per_μm": 0, "efficiency_of_an_ideal_solar_cell_0.5_μm_thick_by_direct_absorption_percent": 0.0}, "structure": {"cell": {"a": 5.346, "c": 4.468}, "sites": [["Na", "1a", 0, 0, 0], ["Ti", "2c", 0.5, 0, 0.4485], ["Sb", "1b", 0.5, 0.5, 0.0743], ["O", "2c", 0.5, 0, 0.83], ["O", "4d", 0.2602, 0.2602, 0.3252]], "relaxed_in": "r²SCAN", "starting_structure": "a calculated one, made by putting other elements into a structure from the Materials Project or the Crystallography Open Database and relaxing it with the learned potential PET-OMat"}, "ground_state": {"method": "r²SCAN", "program": "dft", "energy_above_hull_meV_per_atom": 43, "magnetic_order": "none"}, "notes_on_the_results": {"notes": ["Every transition is moved up by 1.09 eV, which makes the least direct gap 4.30 eV, as in HSE06. The band gap in HSE06 is 3.16 eV, and without phonons nothing is absorbed between the two.", "The transition across r²SCAN's least direct gap, at M, is weak: its Kane energy 2|p|²/m is 0.79 eV, as a mean over polarisations (1.2 across c and 0.00 along c). That is summed over the 2 transitions within about 0.03 eV of the lowest. The first transition at that point whose mean Kane energy is 1 eV or more lies 0.86 eV higher.", "Some polarisation reaches 1 per μm at 4.31 eV, and at 4.41 eV all of them do, a spread of 0.11 eV. By axis, it is first reached at 4.31 eV across c and 4.41 eV along c.", "Up to 11 eV, the mean ε₂, smoothed by 0.1 eV, has a peak of 8.5 at 7.6 eV.", "Sunlight (AM1.5G) offers 1.2 mA/cm² above the band gap of 3.16 eV, of which a film 500 nm thick on a mirror, with no reflection at its front, absorbs 0.0 by direct transitions. With only the radiative loss of a perfect absorber with that gap, a film's efficiency would be 0.0%. With so indirect a gap a real film also absorbs with a phonon's help, as silicon does, and could be far more efficient."]}, "run_times": {"this_property": ["HSE06 single point with band energies (10 atoms, 5×5×5 k-mesh, bands at 3 k-points): 10 s on 16 vCPUs (AMD EPYC).", "r²SCAN single point with independent-particle optics (10 atoms, 128 k-points, 81 bands, k·p interpolation between the k-points): 50 s on 4 vCPUs (Intel Xeon).", "r²SCAN single point with independent-particle optics (10 atoms, 128 k-points, 1 k-point for the optics, 26 empty bands): 19 s on 4 vCPUs (Intel Xeon).", "Together these used 7.3 vCPU-minutes."]}}